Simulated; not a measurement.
{"formula": "Ca2Mg5Si8O22(OH)2", "space_group": "C2/m", "property": "the electronic and static permittivities, Born charges and optical vibrations at Γ", "method": {"name": "the dielectric response, starting from the crystal as relaxed in PBE", "program": "our DFT code", "run_in": "PBE", "as_run": ["Our DFT code calculated the response to a field and the vibrations at Γ by perturbation theory in PBE, for the relaxed crystal."], "by_quantity": ["birefringence: PBE, of the electrons alone, at long wavelengths; in size", "refractive index: PBE, of the electrons alone, at long wavelengths"], "in_general": "Perturbation theory gives the electronic permittivity and, except in most magnets, the Born charges. Where it can't take the ground state's functional, another stands in. Harmonic vibrations give the ions' part. Against measurements, r²SCAN's electronic permittivity was typically 5% off (HSE06's 2%), at worst 31% high or 66% low, and the top frequency 3%. Across 120 crystals, r²SCAN's static permittivity was typically 4% off below 20, and 21% above. Our DFT code gives the electrons' response and force constants. A repeat uses VASP. Our own scripts take slopes where runs give only forces or Berry phases, impose symmetry and sum rules, find the modes, and apply Gonze and Lee's formulas."}, "notes": ["Our DFT code calculated the response to a field and the vibrations at Γ by perturbation theory in PBE, for the relaxed crystal."], "values": {"electronic_permittivity": 2.74, "static_permittivity": 7.1, "refractive_index": 1.656, "birefringence": 0.038, "lowest_optical_vibration_at_Γ_in_cm⁻¹": 71, "highest_vibration_at_Γ_without_the_longitudinal_shift_in_cm⁻¹": 3741, "highest_vibration_at_Γ_with_the_longitudinal_shift_in_cm⁻¹": 3741}, "structure": {"cell": {"a": 10.009, "b": 18.238, "c": 5.342, "beta": 104.3}, "sites": [["Ca", "4g", 0, 0.2783, 0], ["Mg", "2c", 0, 0, 0.5], ["Mg", "4g", 0, 0.0881, 0], ["Mg", "4h", 0, 0.1778, 0.5], ["H", "4i", 0.2073, 0, 0.2635], ["Si", "8j", 0.2132, 0.3288, 0.6993], ["Si", "8j", 0.2234, 0.4158, 0.2077], ["O", "4i", 0.1076, 0, 0.2137], ["O", "4i", 0.3326, 0, 0.788], ["O", "8j", 0.1097, 0.0868, 0.7161], ["O", "8j", 0.1185, 0.1726, 0.2227], ["O", "8j", 0.1326, 0.2532, 0.708], ["O", "8j", 0.1569, 0.3666, 0.4063], ["O", "8j", 0.159, 0.3813, 0.9169]], "relaxed_in": "PBE", "starting_structure": "a measured one from the Crystallography Open Database"}, "notes_on_the_results": {"notes": ["Electronic permittivity ε∞, with the ions held: 2.75 along b, and from 2.68 to 2.80 in the plane of a and c, with a mean of 2.74. Well below the gap and above the vibrations, the mean gives a refractive index of 1.656, and the birefringence is 0.038.", "Born charges in e, as means over directions, with their range over an element's sites: Ca +2.43, Mg +2.04 to +2.12, H +0.36, Si +3.10 to +3.23, O −1.79 to −1.36.", "Static permittivity, with the ions free and the cell held: 6.89 along b, and from 6.48 to 8.01 in the plane of a and c, with a mean of 7.13. Of the 4.38 that the ions add to the mean, 0.63 comes from the vibration at 430 cm⁻¹ (kinetic energy 66% O and 23% Si), 0.46 from that at 432 cm⁻¹ (65% O and 26% Si) and 0.44 from that at 119 cm⁻¹ (53% Ca and 39% O). The polar vibrations' mean frequency, weighted by what each adds and taken over inverse squares, is 237 cm⁻¹.", "Optical vibrations at Γ, without the longitudinal shift, run from 71 to 3741 cm⁻¹, and number 120. The lowest one's kinetic energy is 47% O, 26% Ca and 23% Si, and the highest one's 94% H. With the field that a long polar wave brings, the highest frequency in any direction is 3741 cm⁻¹."]}, "run_times": {"this_calculation": ["Our DFT code, PBE DFPT Γ-point phonons, permittivity and Born charges with their ground state (41 atoms, 20 k-points, 24-point k-mesh for the field's response in a reduced basis): 19 min on 16 vCPUs (Intel Xeon)."]}}